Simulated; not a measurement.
{"formula": "TmNi10Si2", "space_group": "P4/nmm", "property": "electric field gradients and quadrupole couplings", "method": {"name": "r²SCAN", "program": "our DFT code", "known_error": "In our tests on 74 crystals, none a known magnet or with a U, 83 quadrupole couplings lay typically 10% from the measured ones, but small ones can be far off, and in four salts with nearly degenerate d orbitals Fe's Mössbauer splittings were mostly 1.6 to 3 times too large."}, "notes": ["The gradients are for atoms at rest. Vzz is the tensor's principal value of largest size. A coupling is the size of eQVzz/h, for the isotope's tabulated quadrupole moment Q (Stone, IAEA, INDC(NDS)-0833, 2021). A site's number counts its element's sites in the structure's order.", "In our tests on five metals of lanthanides with 4f in the core, each relaxed in both codes, our DFT code's and VASP's gradients at atoms other than the lanthanide and Pt differed by up to a quarter, and small ones and their asymmetries by more.", "Any hyperfine field from the 4f moments of Tm is left out.", "The remaining notes are on the crystal's structure and ground state.", "Tm is calculated as trivalent, with its 4f electrons held in the core, so their moment and levels are left out. Its PAW file is pslibrary's, regenerated with an added f projector that was set by agreement with VASP."], "caution": "Some of these results are doubtful; see the notes after them.", "values": {"sites": {"Tm": {"Vzz_1e21_V_per_m2": null}, "Ni1": {"Vzz_1e21_V_per_m2": 2.31, "asymmetry": 0.12, "Vzz_axis": "at 26° to its shortest bond (to Si)", "isotope": "61Ni", "quadrupole_coupling_size_MHz": 9.04, "highest_NQR_line_MHz": 4.53}, "Ni2": {"Vzz_1e21_V_per_m2": -1.01, "asymmetry": 0.8, "Vzz_axis": "towards a neighbouring Ni", "isotope": "61Ni", "quadrupole_coupling_size_MHz": 3.97, "highest_NQR_line_MHz": 2.18}, "Ni3": {"Vzz_1e21_V_per_m2": -1.68, "asymmetry": 0.52, "Vzz_axis": "towards a neighbouring Ni", "isotope": "61Ni", "quadrupole_coupling_size_MHz": 6.59, "highest_NQR_line_MHz": 3.44}, "Si": {"Vzz_1e21_V_per_m2": -3.07, "asymmetry": 0.6}}}, "structure": {"origin_choice": 2, "cell": {"a": 8.059, "c": 4.624}, "sites": [["Tm", "2c", 0.25, 0.25, 0.2206], ["Ni", "4d", 0, 0, 0], ["Ni", "8i", 0.25, 0.0272, 0.7295], ["Ni", "8i", 0.25, 0.6026, 0.2391], ["Si", "4e", 0, 0, 0.5]], "relaxed_in": "r²SCAN", "starting_structure": "a measured one from the Crystallography Open Database"}, "ground_state": {"method": "r²SCAN", "program": "our DFT code", "energy_above_hull_meV_per_atom": 6, "magnetic_order_without_4f_moments": "ferromagnetic", "kind_of_order_is_decided_in_this_method": false}, "notes_on_the_results": {"notes": ["The run for the nuclei lost most of the crystal's weak moments, so its values aren't those of the magnetic state.", "In 10²¹ V/m², Vzz comes out as −1.53 (asymmetry 0.00) at Tm. That isn't given as a value, since the 4f electrons are frozen as a round shell, which leaves out their own gradient.", "By Löwdin's projections, Ni1's d orbitals hold 8.87 electrons, and dxy + dx²−y² − (dxz + dyz)/2 − dz² is +0.02, with z along the axis of Vzz; Ni2's d orbitals hold 8.89 electrons, and dxy + dx²−y² − (dxz + dyz)/2 − dz² is −0.07, with z along the axis of Vzz; Ni3's d orbitals hold 8.88 electrons, and dxy + dx²−y² − (dxz + dyz)/2 − dz² is −0.05, with z along the axis of Vzz. These counts move charge from anions to cations, so they compare only between sites with like neighbours, and to about 0.03 electron. A positive imbalance makes Vzz more positive, but uneven p orbitals, which aren't counted, often outweigh it.", "The gradient at Ni1, Ni2 and Ni3 is less sure than the known error says. In our repeats of gradients over 0.3 × 10²¹ V/m² that passed our other checks, our DFT code's and VASP's sizes differed by over a quarter at 17 of 48 sites of Ni and 12 of 44 of Ir, against 4% of all others.", "At Si, a coarser mesh of k-points may change the gradient by up to a quarter, or by 0.04 × 10²¹ V/m² where it is small.", "The remaining notes are on the crystal's structure and ground state.", "The magnetic order is undecided, since the lowest states are too close to rank with confidence. DFT often gives a metal weak moments, outside its 4f shells, that the real one lacks, so this one's may not be real. In the real crystal, ordered 4f spins can induce such weak moments, and set their order."]}, "run_times": {"this_property": ["Our DFT code, r²SCAN single point with electric field gradients, 2 runs (26 atoms, spin-polarised): 92 s (225 k-points) and 4.0 min (350 k-points) on 16 vCPUs (AMD EPYC).", "Our DFT code, r²SCAN single point (26 atoms, 300 k-points, spin-polarised): 2.4 min on 16 vCPUs (AMD EPYC).", "Together these used 2.1 vCPU-hours."]}}